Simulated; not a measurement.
{"material": "amorphous SiO₂/largely crystalline HfO₂ with an oxide layer of Ta", "family": "dipole layers between amorphous silica and largely crystalline hafnia", "design": {"dopant": "Ta", "codopant": null, "share": 50}, "added_cations_1e14_per_cm2": {"Ta": 7.26}, "method": "Learned potentials made this structure. NEP89 quenched the two films, and PET-MAD relaxed them, and then, with every mass set to 25 u, melted the middle of the stack at 5000 K, held it at 3200 K for 4.5 ps, cooled it to 1400 K in 9 ps and then to 100 K, and relaxed it. r²SCAN at 500 eV (PAW, Γ point, dipole correction) then relaxed it for up to 12 steps, towards 0.12 eV/Å. Atoms tagged 0 stayed where the potentials put them, and those tagged 2 moved as one body. The undoped stacks' and crystalline oxides' values were calculated beforehand in the DFT code, with the same PAW files. A threshold shift is the vacuum step of a blank, which is the same stack with a layer of HfO₂, less this stack's.", "check_against_measurements": "This method missed its check: for six elements, differences between mean shifts were 0.32 V off, where 0.25 was allowed and predicting no change gives 0.44. That supports a large change's direction, and not its size. The other quantities are unchecked.", "limits": "There is no silicon channel, gate metal or fixed charge, and the layer was put at the interface by hand. The potentials have no explicit long-range electrostatics. PET-MAD's energies favour large dipoles more than r²SCAN's do, so it probably exaggerates differences between layers. The slab's free faces can set its gap. The melt's height is fixed by an assumed volume for each oxide, which the added thickness mostly repeats.", "note": "This is one small glass. Its step scatters from glass to glass by 0.6 to 1.2 V, depending on the layer, so only the mean of many is a prediction. A state's shares are as the DFT code divides it among the atoms, and another division would give other shares.", "zero_of_the_shifts": "The blank only adds HfO₂ to HfO₂, which should shift nothing, yet its vacuum step lies 0.26 ± 0.05 V from that of the stack with no layer, for an unknown cause. So the zero of these shifts is unsure by about that much, and those from the blank were mostly more negative than the measured ones. This layer's mean shift is negative from the blank and positive from the stack with no layer, so the calculation doesn't show which way it moves a threshold.", "threshold_shift_of_all_cells_V": {"mean": -0.119, "standard_error": 0.067, "cells": 127, "mean_from_the_stack_with_no_layer": 0.142}, "r2SCAN": {"vacuum_step_hafnia_less_silica_eV": -0.113, "slab_gap_eV": 3.294, "highest_filled_state_shares": {"O": 0.96, "Si": 0.0, "Hf": 0.04, "Ta": 0.01}, "lowest_empty_state_shares": {"O": 0.39, "Si": 0.04, "Hf": 0.02, "Ta": 0.56}, "threshold_shift_V": -1.226, "largest_force_left_eV_per_angstrom": 0.125, "dopants": {"Ta": {"effective_coordination_number": 4.88, "oxygen_bond_angstrom": 1.942, "share_of_its_oxygens_on_Si": 0.29, "share_of_its_oxygens_on_Hf": 0.69}}, "Si_O_Si_bridges": 40, "oxygens_on_one_Si": 16, "O_O_bonds": 0}, "structure_from_the_learned_potentials": {"cell_angstrom": [10.5, 10.5, 30.0], "elements": "O Si O O O O Si O O O Si O O O Si O O Si O Si O Si O O O Si O Si Si O Si Si O O O O Si O O O O O Si O O O O O Si Si Si Si O O O O O O O O Si O O Si Si Si O O Si O Si O Hf O O O Hf Hf Hf O O O Hf Hf O O O Hf Hf O O Hf O O O O Hf O O Hf Hf Hf O O O O O O Hf O Hf O O O O O Hf O Hf Hf O Hf O Hf O O O O O O Hf O Hf O O O O O Hf Hf O O O O O O O Ta Ta O Ta O Ta O O O Ta O Ta O O O O O O Ta O O O O Ta O", "tags": "1010111101100101101110101000101111011100001000010010101001000001011011002222222111221221121211111221122211222111212121212121212122112212121112111111111111111111111111111111", "positions_angstrom": [[5.673, 2.316, 10.461], [9.276, 6.598, 8.842], [0.418, 0.765, 12.013], [2.996, 5.014, 5.125], [8.333, 1.669, 11.037], [7.48, 7.851, 11.781], [7.224, 7.131, 17.319], [9.146, 9.754, 11.12], [1.563, 6.036, 6.856], [8.814, 6.168, 10.34], [9.69, 0.793, 10.878], [9.256, 2.443, 7.41], [2.486, 1.594, 8.85], [1.957, 2.548, 16.005], [8.118, 1.306, 7.299], [6.586, 10.255, 10.685], [2.064, 8.51, 13.306], [5.619, 5.34, 8.396], [3.987, 6.565, 13.004], [3.008, 9.639, 10.518], [8.378, 5.637, 13.051], [3.418, 9.474, 7.379], [2.258, 1.793, 13.523], [8.483, 7.932, 8.324], [1.45, 9.174, 10.759], [4.455, 5.193, 5.828], [5.246, 6.572, 5.466], [1.819, 4.564, 6.193], [4.046, 4.975, 13.285], [4.248, 5.209, 7.486], [1.929, 1.525, 12.0], [1.196, 2.309, 9.495], [2.256, 5.833, 16.683], [10.396, 4.543, 15.779], [0.328, 7.123, 8.789], [3.924, 8.65, 11.441], [7.553, 9.455, 11.724], [1.583, 2.761, 11.013], [0.644, 3.569, 8.697], [4.739, 2.2, 7.542], [10.146, 8.079, 6.415], [4.772, 8.794, 6.804], [8.651, 6.704, 11.876], [6.522, 4.073, 7.877], [7.016, 1.912, 6.265], [3.622, 9.763, 8.982], [6.17, 6.789, 7.924], [3.038, 0.586, 11.313], [5.922, 2.996, 6.786], [5.887, 7.631, 6.551], [6.908, 1.294, 10.247], [8.675, 8.676, 6.898], [8.954, 2.718, 13.478], [8.685, 10.321, 6.947], [10.487, 1.191, 9.545], [0.257, 4.085, 6.09], [2.465, 3.141, 6.714], [7.037, 7.905, 15.892], [2.119, 8.528, 7.232], [7.323, 1.287, 8.713], [10.026, 3.853, 7.543], [3.101, 0.407, 6.646], [5.366, 3.873, 5.526], [3.673, 8.16, 12.989], [0.922, 7.451, 7.295], [5.486, 3.842, 11.031], [2.581, 4.644, 13.964], [9.201, 5.213, 7.943], [2.693, 1.408, 15.05], [5.396, 5.067, 9.951], [3.167, 1.871, 7.394], [7.318, 8.254, 6.061], [9.726, 2.478, 23.345], [8.371, 9.481, 24.806], [3.12, 5.977, 24.816], [8.371, 5.977, 24.807], [9.739, 5.976, 23.338], [7.069, 4.225, 24.444], [9.739, 9.478, 23.337], [7.383, 3.683, 18.737], [5.766, 2.32, 17.307], [10.267, 9.587, 17.438], [1.824, 7.727, 24.445], [7.076, 7.728, 24.437], [9.41, 9.567, 21.139], [8.312, 0.741, 22.855], [5.921, 2.479, 24.873], [8.792, 4.149, 17.206], [6.265, 7.45, 21.002], [3.063, 4.22, 22.864], [9.714, 1.287, 15.54], [1.816, 0.729, 24.452], [7.639, 8.251, 18.504], [1.866, 9.33, 20.422], [4.539, 6.202, 21.308], [7.192, 5.893, 20.506], [0.564, 0.76, 16.923], [0.668, 2.478, 24.875], [5.592, 4.225, 23.06], [5.716, 2.555, 19.36], [3.014, 4.062, 20.774], [4.486, 5.978, 23.343], [0.343, 4.225, 23.062], [5.931, 5.983, 24.865], [6.814, 9.425, 20.749], [7.392, 3.981, 15.68], [3.075, 7.73, 22.861], [5.59, 0.732, 23.061], [4.474, 2.479, 23.352], [1.724, 2.38, 20.982], [2.764, 0.58, 20.676], [9.712, 4.385, 19.209], [5.932, 9.476, 24.867], [4.252, 0.788, 19.268], [5.601, 7.729, 23.049], [4.26, 9.554, 21.222], [7.069, 0.73, 24.444], [9.561, 2.522, 21.141], [4.486, 9.479, 23.345], [9.479, 9.022, 19.116], [3.112, 2.48, 24.833], [3.063, 7.726, 20.679], [8.313, 4.218, 22.856], [8.192, 4.224, 20.643], [0.679, 5.981, 24.869], [1.854, 5.933, 21.24], [3.12, 9.48, 24.817], [4.309, 2.525, 21.173], [0.342, 0.732, 23.062], [3.061, 0.741, 22.866], [3.996, 5.631, 17.827], [9.739, 5.718, 21.232], [1.818, 4.225, 24.451], [8.363, 2.479, 24.824], [6.808, 0.727, 19.13], [0.353, 7.728, 23.052], [4.092, 4.157, 16.329], [8.326, 7.73, 22.851], [8.102, 0.712, 20.796], [5.896, 9.415, 15.518], [9.503, 0.794, 19.342], [0.678, 9.475, 24.868], [1.54, 1.135, 18.831], [5.204, 9.546, 17.357], [5.384, 4.519, 14.121], [4.15, 4.061, 11.924], [10.072, 7.421, 12.268], [5.477, 9.829, 19.208], [0.441, 9.046, 12.5], [1.572, 4.128, 19.284], [0.267, 2.41, 19.525], [7.342, 10.116, 13.16], [8.404, 0.903, 14.315], [0.03, 7.369, 19.108], [8.433, 6.065, 17.298], [4.297, 1.521, 15.135], [5.466, 2.996, 15.667], [6.651, 2.204, 14.113], [0.553, 5.778, 19.86], [7.292, 0.291, 15.678], [4.945, 7.942, 19.533], [10.244, 2.606, 17.658], [5.775, 6.398, 17.535], [4.362, 4.173, 19.181], [2.692, 6.606, 19.045], [7.575, 3.937, 13.633], [9.824, 9.881, 13.75], [6.993, 2.539, 20.967], [4.59, 8.904, 14.078], [2.016, 0.104, 15.665], [1.727, 4.436, 15.648], [6.823, 4.014, 11.887]]}, "structure_after_r2SCAN": {"cell_angstrom": [10.5, 10.5, 30.0], "elements": "O Si O O O O Si O O O Si O O O Si O O Si O Si O Si O O O Si O Si Si O Si Si O O O O Si O O O O O Si O O O O O Si Si Si Si O O O O O O O O Si O O Si Si Si O O Si O Si O Hf O O O Hf Hf Hf O O O Hf Hf O O O Hf Hf O O Hf O O O O Hf O O Hf Hf Hf O O O O O O Hf O Hf O O O O O Hf O Hf Hf O Hf O Hf O O O O O O Hf O Hf O O O O O Hf Hf O O O O O O O Ta Ta O Ta O Ta O O O Ta O Ta O O O O O O Ta O O O O Ta O", "tags": "1010111101100101101110101000101111011100001000010010101001000001011011002222222111221221121211111221122211222111212121212121212122112212121112111111111111111111111111111111", "positions_angstrom": [[5.804, 2.38, 10.507], [9.276, 6.598, 8.842], [0.546, 0.85, 12.061], [2.996, 5.014, 5.125], [8.444, 1.736, 11.036], [7.628, 7.921, 11.876], [7.6, 7.328, 17.211], [9.262, 9.828, 11.238], [1.563, 6.036, 6.856], [8.866, 6.22, 10.363], [9.799, 0.852, 10.949], [9.256, 2.443, 7.41], [2.486, 1.594, 8.85], [2.268, 2.744, 16.015], [8.118, 1.306, 7.299], [6.712, 10.321, 10.811], [2.287, 8.562, 13.318], [5.619, 5.34, 8.396], [4.246, 6.666, 12.947], [3.095, 9.704, 10.535], [8.608, 5.715, 13.074], [3.418, 9.474, 7.379], [2.448, 1.943, 13.504], [8.483, 7.932, 8.324], [1.543, 9.242, 10.794], [4.455, 5.193, 5.828], [5.246, 6.572, 5.466], [1.819, 4.564, 6.193], [4.301, 5.099, 13.32], [4.248, 5.209, 7.486], [2.054, 1.629, 12.014], [1.23, 2.339, 9.512], [2.761, 6.194, 16.654], [10.848, 4.794, 15.998], [0.328, 7.123, 8.789], [4.067, 8.742, 11.409], [7.686, 9.525, 11.845], [1.668, 2.833, 10.997], [0.644, 3.569, 8.697], [4.739, 2.2, 7.542], [10.146, 8.079, 6.415], [4.772, 8.794, 6.804], [8.808, 6.78, 11.898], [6.522, 4.073, 7.877], [7.016, 1.912, 6.265], [3.622, 9.763, 8.982], [6.17, 6.789, 7.924], [3.13, 0.663, 11.304], [5.922, 2.996, 6.786], [5.887, 7.631, 6.551], [7.014, 1.336, 10.281], [8.675, 8.676, 6.898], [9.238, 2.816, 13.428], [8.685, 10.321, 6.947], [10.555, 1.198, 9.587], [0.257, 4.085, 6.09], [2.465, 3.141, 6.714], [7.443, 7.98, 15.716], [2.119, 8.528, 7.232], [7.323, 1.287, 8.713], [10.026, 3.853, 7.543], [3.101, 0.407, 6.646], [5.366, 3.873, 5.526], [3.902, 8.25, 12.967], [0.922, 7.451, 7.295], [5.662, 3.905, 11.084], [2.853, 4.807, 14.03], [9.201, 5.213, 7.943], [2.968, 1.632, 15.027], [5.479, 5.088, 9.962], [3.167, 1.871, 7.394], [7.318, 8.254, 6.061], [10.024, 2.644, 23.371], [8.669, 9.648, 24.832], [3.418, 6.144, 24.841], [8.668, 6.144, 24.833], [10.036, 6.143, 23.364], [7.367, 4.392, 24.47], [10.036, 9.646, 23.362], [7.704, 3.878, 18.752], [6.045, 2.464, 17.318], [10.669, 9.782, 17.474], [2.122, 7.894, 24.471], [7.373, 7.895, 24.462], [9.729, 9.72, 21.16], [8.61, 0.908, 22.881], [6.219, 2.646, 24.899], [9.138, 4.327, 17.251], [6.537, 7.69, 21.03], [3.36, 4.387, 22.89], [10.163, 1.473, 15.505], [2.114, 0.896, 24.478], [7.953, 8.547, 18.322], [2.196, 9.56, 20.399], [4.839, 6.412, 21.309], [7.501, 6.134, 20.549], [0.988, 0.952, 16.988], [0.966, 2.644, 24.901], [5.889, 4.392, 23.086], [6.055, 2.693, 19.387], [3.366, 4.262, 20.774], [4.784, 6.145, 23.369], [0.64, 4.392, 23.088], [6.228, 6.15, 24.891], [7.186, 9.602, 20.63], [7.725, 4.134, 15.689], [3.373, 7.897, 22.887], [5.888, 0.898, 23.086], [4.772, 2.646, 23.378], [2.076, 2.549, 20.983], [3.196, 0.746, 20.67], [10.045, 4.553, 19.232], [6.23, 9.643, 24.892], [4.736, 0.796, 19.263], [5.899, 7.896, 23.075], [4.547, 9.628, 21.348], [7.367, 0.897, 24.47], [9.885, 2.725, 21.156], [4.784, 9.646, 23.37], [9.836, 9.219, 19.127], [3.41, 2.647, 24.859], [3.361, 7.954, 20.728], [8.611, 4.386, 22.882], [8.495, 4.436, 20.666], [0.977, 6.148, 24.895], [2.154, 6.104, 21.283], [3.418, 9.648, 24.843], [4.62, 2.652, 21.14], [0.64, 0.899, 23.087], [3.359, 0.908, 22.892], [4.382, 5.897, 17.894], [10.046, 5.873, 21.253], [2.115, 4.392, 24.477], [8.66, 2.646, 24.85], [7.286, 0.942, 19.044], [0.651, 7.895, 23.078], [4.352, 4.324, 16.427], [8.624, 7.897, 22.877], [8.457, 0.878, 20.811], [6.398, 9.519, 15.221], [9.948, 0.944, 19.426], [0.976, 9.642, 24.894], [1.959, 1.362, 18.821], [5.676, 9.726, 17.062], [5.644, 4.687, 14.164], [4.35, 4.12, 12.007], [10.25, 7.489, 12.235], [6.046, 9.954, 18.888], [0.641, 9.084, 12.553], [1.915, 4.326, 19.29], [0.619, 2.591, 19.577], [7.514, 10.154, 13.313], [8.826, 1.02, 14.384], [0.358, 7.558, 19.158], [8.796, 6.258, 17.314], [4.564, 1.83, 15.027], [5.754, 3.188, 15.708], [6.951, 2.314, 14.186], [0.878, 5.954, 19.897], [7.76, 0.408, 15.746], [5.29, 8.217, 19.462], [10.549, 2.737, 17.698], [6.156, 6.614, 17.476], [4.735, 4.367, 19.211], [3.046, 6.771, 19.112], [7.834, 4.005, 13.647], [10.053, 9.93, 13.826], [7.316, 2.706, 20.978], [4.873, 9.005, 13.988], [2.38, 0.296, 15.66], [2.175, 4.692, 15.788], [7.018, 4.097, 11.902]]}, "run_times": ["melt and quench of 2 cells with the learned potential PET-MAD, 64 runs (172 atoms): 2,169 to 5,211 s each on 4 vCPUs (AMD EPYC, Intel Xeon).", "r²SCAN relaxation, 128 runs (172 atoms): 123 to 933 s each on 16 vCPUs (AMD EPYC, Intel Xeon).", "HSE06 single point, 4 runs (172 atoms): 501 to 856 s each on 16 vCPUs (AMD EPYC, Intel Xeon)."]}